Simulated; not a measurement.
{"reaction": "[Sb(OH)₃] + C₂H₅NO₂ ⇌ [Sb(C₂H₄NO₂)(OH)₂(H₂O)]", "what": "Exchange of hydroxide, oxide or water for C₂H₅NO₂, to give Sb(III) with 1 × glycinate, at a net charge of 0", "ligand": {"name": "glycinate", "as_a_neutral_molecule": "C₂H₅NO₂", "SMILES_without_its_movable_protons,_and_with_its_donors_numbered": "[NH2:1]CC([O-:2])=[O:3]"}, "about": "An equilibrium in water at 25 °C and infinite dilution, of the sort that decides what wet etches, cleans and polishes dissolve and keep in solution. A complex here has one central atom, and is given in its lowest form found, with whatever number of bound waters that has. Ions and ligands are crossed to fill series, so many of these species would really precipitate, polymerise or react further, or form too slowly to be seen, and none of that is considered.", "series": ["Exchange of hydroxide, oxide or water for C₂H₅NO₂, to give M(III) with 1 × glycinate, at a net charge of 0", "Exchange of hydroxide, oxide or water for L, with a charge of 0, to give Sb(III) with 1 × L, at a net charge of 0", "Exchange of hydroxide, oxide or water for C₂H₅NO₂, to give Sb(III) with n × glycinate, at a net charge of 0", "Exchange of hydroxide, oxide or water for C₂H₅NO₂, to give Sb(III) with 1 × glycinate, at a net charge of q"], "method": {"solvent": "There are two models of the water, both inside a continuum. The fuller one gives each solute 12 explicit outer waters, beyond any that are bound to its centre. The other has no outer waters. The continuum has no hydrogen bonds, and hydrates small or highly charged ions too weakly, so without outer waters a reaction that neutralises charge is often too favourable by many powers of ten.", "structures": "The learned potential OrbMol-v2, with a cheap continuum and corrections from DFT, searched the number of bound waters, the donors, the protons' places, the shape and the conformation. The lowest forms were then relaxed in B3LYP-D4 by PySCF, in C-PCM water with SMD's radii, with def2-SVP on H to F, def2-TZVP on heavier atoms (less the main groups' f functions), and diffuse functions on N, chalcogens and halogens. They were ranked by their free energy in ωB97M-V, the main method, less 8 kJ/mol for each bound water, which is our estimate of its gain from outer waters. The lowest was given outer waters, as were any close second and any likely form with one or two more bound waters, which may last only among outer ones. The lowest of those was then taken, by that method and the potential's vibrations, or by DFT's own where those were in doubt. It's used in every method. The model with no outer waters uses the form from which that cluster was begun, which needn't be its own lowest. Except under its clusters, a species is described below as it is with no outer waters.", "outer_waters": "The learned potential searched about 250 arrangements of the outer waters on that form, and B3LYP-D4 relaxed the whole of the likeliest cluster in which the solute keeps its protons and ligands. Its vibrations are from one-sided differences of DFT's forces, less the potential's estimate of their anharmonic error. A solute X has the chemical potential of X(H₂O)₁₂, less that of (H₂O)₁₂ at a twelfth of the liquid's concentration. One minimum so stands for the liquid's many arrangements. Bound waters may come off as it relaxes, which leaves more than 12 outer ones, and those further ones are subtracted at water's own chemical potential. The solute's conformation isn't searched again among the waters, so it may keep an inner hydrogen bond that they would really open. A free ligand, or an ion with only water's ligands, usually has the mean of two or three independent searches. Any CCSD(T) value with outer waters is ωB97M-V's, plus what CCSD(T) changes in the reaction without them, in which each proton is for this counted as H₃O⁺ less H₂O. There is none if a species has another form among the waters.", "free_energies": "All methods share the terms for nuclear motion: a rigid rotor with B3LYP-D4's unscaled harmonic vibrations, from differences of its forces, with Grimme's free-rotor entropy for modes under about 100 cm⁻¹. Small imaginary wavenumbers, which waters' nearly free turns often give, count as real. The terms include the spin's multiplicity and the symmetry number, which for a complex and its clusters is that of its donors on the nearest ideal polyhedron, halved if it's chiral and its ligand isn't. A linear complex has the whole molecule's, if that is larger. Other forms, conformers and orbital degeneracy aren't counted. Solutes are at 1 mol/L, and water is the pure liquid.", "energies": "Final energies are single points by PySCF, in the def2-TZVPD basis with density fitting, in SMD's continuum of water at 25 °C, with SMD18's radii for Br and I and at least 2 Å for each metal. Elements past Kr have def2's scalar-relativistic core potentials, and there is no other relativity, no spin–orbit coupling and no counterpoise correction. The second continuum is C-PCM, with 1.2 times the van der Waals radii (1.32 Å for H, and at least 2.4 Å for metals) and no surface tensions. The values in a vacuum are on the same structures. There most ions with two or more negative charges don't bind their last electrons, which only the basis holds in. CCSD(T) is a composite estimate of its basis limit in a vacuum, with ωB97M-V's solvation energy added: Hartree–Fock in quadruple zeta, MP2's correlation extrapolated from triple and quadruple zeta (both by PySCF), and Psi4's DLPNO-CCSD(T) less its local MP2 in triple zeta, with its normal cut-offs, but for a tight one on pairs and looser ones on triples. The bases are jun-cc-pV(n+d)Z for H, B to F and Al to Cl, cc-pwCVnZ for the d block, and aug-cc-pwCVnZ less its highest diffuse shell for the heavier p block, with core potentials from Cu on. The d block's outer cores and the heavier p block's d shells are correlated, and other cores are frozen. On 14 small reactions of ours, the local approximation was 0.014 eV (0.6% of their mean size) from canonical CCSD(T) on average, and at most 0.04 eV (3%), and bound every complex a little too weakly.", "water": "With outer waters, a water molecule's chemical potential is the step from (H₂O)₁₂ to (H₂O)₁₃, by the means of about 16 searches of each. Without them, it's that of one molecule in the continuum, at 55.34 mol/L.", "properties": "Charges, spins and Wiberg's bond orders are of ωB97M-V's orbitals in SMD, in intrinsic atomic orbitals that are built on the free atoms' Hartree–Fock orbitals. The frontier levels are that calculation's too, where the lowest empty one is often a diffuse state, and the dipole is about the centre of mass.", "tests": "Of 464 species that were searched again with twice the starts, 13 came out over 14 kJ/mol lower with outer waters, which is 2.5 powers of ten in a constant, and 13 as much higher. The largest fall was 25 kJ/mol. Of 925 searches of outer waters on ions that had several, 1 ended over 25 kJ/mol above their middle one, or the lower of two. Such a stray is left out, but wouldn't be noticed in a complex with a ligand, which nearly always has only one. In 189 reactions with no outer waters, ωB97M-V/def2-QZVPPD was 2.9 kJ/mol from the main method on average (4.2% of their free energies' mean size). In 189 reactions with no outer waters, ωB97M-V by Psi4 was 0.9 kJ/mol from the main method on average (1.3% of their free energies' mean size).", "runs": "The runs below include those on rival forms, whose warnings needn't apply to the forms that are used."}, "results": [{"model": "with 12 outer waters", "equation": "[Sb(OH)₃] + C₂H₅NO₂ ⇌ [Sb(C₂H₄NO₂)(OH)₂(H₂O)]", "known_error": "We found too few measured constants of this sort to check it. As a rough guide, this is the check of our binding constants. Against 553 binding constants that were measured, or follow from measured constants, ωB97M-V's values with 12 outer waters were 2.5 powers of ten off on average (50% of their mean size), with a mean error of +1.8.", "scatter": "Independent searches of one solute's outer waters scatter by about 6 kJ/mol, which here is a standard deviation of about 1.4 in the value.", "log₁₀ K of exchange": {"ωB97M-V": -3.0, "PBE0-D3(BJ)": -5.0, "r²SCAN-D4": -5.4, "CCSD(T)": -4.8}, "agreement": "The 4 methods agree in sign, and span 2.4, or 80% of ωB97M-V's value. They share the structures and the model of the water, whose errors aren't in that spread."}, {"model": "with no outer waters", "equation": "[Sb(OH)₃] + C₂H₅NO₂ ⇌ [Sb(C₂H₄NO₂)(OH)₂(H₂O)]", "known_error": "We found too few measured constants of this sort to check it. As a rough guide, this is the check of our binding constants. Against 553 binding constants that were measured, or follow from measured constants, ωB97M-V's values with no outer waters were 9.3 powers of ten off on average (185% of their mean size), with a mean error of +9.3.", "log₁₀ K of exchange": {"ωB97M-V": -2.9, "PBE0-D3(BJ)": -2.9, "r²SCAN-D4": -3.3, "LC-ωPBE-D3(BJ)": -3.3, "CCSD(T)": -4.7}, "agreement": "The 5 methods agree in sign, and span 1.8, or 62% of ωB97M-V's value. They share the structures and the model of the water, whose errors aren't in that spread.", "in_another_continuum": {"ωB97M-V in C-PCM": 1.8}}], "free_energy's_parts_kJ_per_mol": {"ωB97M-V energy in a vacuum": -190.3, "ωB97M-V SMD solvation": 172.2, "B3LYP-D4 nuclear motion, with spin and symmetry": 34.8, "total with no outer waters": 16.7, "ωB97M-V change to the model with outer waters": 0.4, "total with 12 outer waters": 17.1}, "species": [{"species": "[Sb(OH)₃]", "spin": "singlet", "coordination_number": 3, "shape": "trigonal pyramidal", "bonds_to_the_centre": [{"donor": "OH", "B3LYP-D4_lengths_Å": [2.009, 2.013, 2.023], "ωB97M-V_bond_orders": [0.71, 0.71, 0.69]}], "ωB97M-V_charges_e": {"Sb": 1.64, "OH, on average": -0.55}, "most_positive_proton": {"on": "O", "ωB97M-V_charge_e": 0.399, "B3LYP-D4_bond_length_Å": 0.972}, "ωB97M-V_levels_eV": {"highest filled": -9.893, "lowest empty": 0.822}, "ωB97M-V_dipole_D": 8.41, "ωB97M-V_SMD_solvation_energy_kJ_per_mol": -112.7, "CCSD_T1_diagnostic": 0.017, "B3LYP-D4_zero_point_energy_kJ_per_mol": 98.9, "B3LYP-D4_symmetric_stretch_of_the_bonds_to_the_centre_cm⁻¹": 568, "symmetry_number": 3, "searched": {"relaxations by the learned potential": 264, "constitutions ranked by DFT": 8, "forms that DFT began to relax": 7}, "other_forms": [{"form": "[Sb(OH)₃(H₂O)]", "spin": "singlet", "shape": "seesaw", "donors": {"OH": 3, "H₂O": 1}, "free_energy_above_it_with_no_outer_waters_kJ_per_mol": {"ωB97M-V": 10.8, "PBE0-D3(BJ)": 11.5, "r²SCAN-D4": 9.5, "LC-ωPBE-D3(BJ)": 12.9}}], "forms_compared_with_outer_waters": {"about": "Each is from its own search, and as DFT left it. Their free energies are by ωB97M-V and the learned potential's vibrations, and are unsure by about 10 kJ/mol. ", "forms": [{"form": "[Sb(OH)₃]", "spin": "singlet", "shape": "trigonal pyramidal", "donors": {"OH": 3}, "free_energy_kJ_per_mol": 0}, {"form": "[Sb(OH)₃(H₂O)]", "spin": "singlet", "shape": "seesaw", "donors": {"OH": 3, "H₂O": 1}, "free_energy_kJ_per_mol": 4}]}, "its_clusters_with_outer_waters": [{"hydrogen_bonds_given_to_the_outer_waters": 3, "hydrogen_bonds_taken_from_them": 4, "ωB97M-V_charge_on_them_e": -0.1, "B3LYP-D4_bonds_to_the_centre_Å": {"OH": [2.003, 2.014, 2.031]}, "ωB97M-V_chemical_potential_less_that_with_no_outer_waters_kJ_per_mol": 12.0}, {"hydrogen_bonds_given_to_the_outer_waters": 3, "hydrogen_bonds_taken_from_them": 4, "ωB97M-V_charge_on_them_e": -0.09, "B3LYP-D4_bonds_to_the_centre_Å": {"OH": [2.003, 2.004, 2.029]}, "ωB97M-V_chemical_potential_less_that_with_no_outer_waters_kJ_per_mol": 17.4}]}, {"species": "C₂H₅NO₂", "spin": "singlet", "the_ligands'_movable_protons_are_on": {"amine N": 1}, "most_positive_proton": {"on": "N", "ωB97M-V_charge_e": 0.39, "B3LYP-D4_bond_length_Å": 1.029}, "ωB97M-V_most_negative_donor's_charge_e": -0.76, "ωB97M-V_levels_eV": {"highest filled": -9.966, "lowest empty": 1.012}, "ωB97M-V_dipole_D": 15.44, "ωB97M-V_SMD_solvation_energy_kJ_per_mol": -195.6, "CCSD_T1_diagnostic": 0.016, "B3LYP-D4_zero_point_energy_kJ_per_mol": 213.5, "symmetry_number": 1, "searched": {"relaxations by the learned potential": 264, "constitutions ranked by DFT": 4, "forms that DFT began to relax": 11}, "its_clusters_with_outer_waters": [{"hydrogen_bonds_given_to_the_outer_waters": 3, "hydrogen_bonds_taken_from_them": 3, "ωB97M-V_charge_on_them_e": -0.06, "ωB97M-V_chemical_potential_less_that_with_no_outer_waters_kJ_per_mol": -8.4}, {"hydrogen_bonds_given_to_the_outer_waters": 2, "hydrogen_bonds_taken_from_them": 3, "ωB97M-V_charge_on_them_e": -0.11, "ωB97M-V_chemical_potential_less_that_with_no_outer_waters_kJ_per_mol": -5.4}, {"hydrogen_bonds_given_to_the_outer_waters": 3, "hydrogen_bonds_taken_from_them": 5, "ωB97M-V_charge_on_them_e": -0.12, "ωB97M-V_chemical_potential_less_that_with_no_outer_waters_kJ_per_mol": -6.4}]}, {"species": "[Sb(C₂H₄NO₂)(OH)₂(H₂O)]", "spin": "singlet", "coordination_number": 5, "shape": "irregular, and nearest to square pyramidal", "opposite_each_other": ["H₂O and carboxyl O of C₂H₄NO₂"], "bonds_to_the_centre": [{"donor": "carboxyl O of C₂H₄NO₂", "B3LYP-D4_lengths_Å": [2.157], "ωB97M-V_bond_orders": [0.46]}, {"donor": "amine N of C₂H₄NO₂", "B3LYP-D4_lengths_Å": [2.505], "ωB97M-V_bond_orders": [0.28]}, {"donor": "OH", "B3LYP-D4_lengths_Å": [2.023, 2.065], "ωB97M-V_bond_orders": [0.69, 0.64]}, {"donor": "H₂O", "B3LYP-D4_lengths_Å": [2.866], "ωB97M-V_bond_orders": [0.09]}], "ωB97M-V_charges_e": {"Sb": 1.58, "C₂H₄NO₂": -0.51, "OH, on average": -0.56, "H₂O": 0.05}, "most_positive_proton": {"on": "O", "ωB97M-V_charge_e": 0.416, "B3LYP-D4_bond_length_Å": 0.97}, "ωB97M-V_levels_eV": {"highest filled": -9.372, "lowest empty": 0.823}, "ωB97M-V_dipole_D": 10.82, "ωB97M-V_SMD_solvation_energy_kJ_per_mol": -136.2, "CCSD_T1_diagnostic": 0.0153, "B3LYP-D4_zero_point_energy_kJ_per_mol": 309.3, "symmetry_number": 0.5, "searched": {"relaxations by the learned potential": 704, "constitutions ranked by DFT": 66, "forms that DFT began to relax": 22}, "other_forms": [{"form": "[Sb(C₂H₅NO₂)(OH)₃]", "spin": "singlet", "shape": "seesaw", "donors": {"carboxyl O of C₂H₅NO₂": 1, "OH": 3}, "the_ligands'_movable_protons_are_on": {"amine N": 1}, "free_energy_above_it_with_no_outer_waters_kJ_per_mol": {"ωB97M-V": -5.7, "PBE0-D3(BJ)": -6.5, "r²SCAN-D4": -9.8, "LC-ωPBE-D3(BJ)": -5.8}}, {"form": "[Sb(C₂H₄NO₂)(OH)₂]", "spin": "singlet", "shape": "seesaw", "donors": {"amine N of C₂H₄NO₂": 1, "carboxyl O of C₂H₄NO₂": 1, "OH": 2}, "free_energy_above_it_with_no_outer_waters_kJ_per_mol": {"ωB97M-V": -9.8, "PBE0-D3(BJ)": -11.0, "r²SCAN-D4": -9.4, "LC-ωPBE-D3(BJ)": -12.1}}], "B3LYP-D4_harmonic_wavenumbers_cm⁻¹": "12i 43 51 92 100 101 133 145 182 208 214 226 242 250 265 277 387 461 497 534 553 584 716 782 903 910 925 1011 1096 1159 1311 1330 1371 1421 1572 1589 1665 3069 3127 3493 3572 3760 3768 3775 3840", "B3LYP-D4_atoms_Å": "Sb 0.000 0.000 0.000; N 0.248 -1.651 1.868; C 1.604 -2.193 1.840; C 2.587 -1.233 1.177; O 2.095 -0.294 0.423; O 3.800 -1.382 1.338; H -0.456 -2.388 1.793; H 0.067 -1.143 2.737; H 1.619 -3.115 1.239; H 1.987 -2.445 2.840; O -0.171 -1.791 -0.924; O 0.724 0.860 -1.732; O -2.433 0.433 -1.453; H -0.221 -1.658 -1.885; H 1.469 0.364 -2.109; H -2.806 -0.443 -1.641; H -2.112 0.746 -2.314", "its_clusters_with_outer_waters": [{"hydrogen_bonds_given_to_the_outer_waters": 6, "hydrogen_bonds_taken_from_them": 6, "ωB97M-V_charge_on_them_e": -0.1, "B3LYP-D4_bonds_to_the_centre_Å": {"carboxyl O of C₂H₄NO₂": [2.179], "amine N of C₂H₄NO₂": [2.464], "OH": [2.01, 2.105], "H₂O": [2.833]}, "ωB97M-V_chemical_potential_less_that_with_no_outer_waters_kJ_per_mol": 8.3}], "the_first_cluster's_B3LYP-D4_atoms_Å": "Sb 0.000 0.000 0.000; N 0.240 -1.086 2.198; C 1.650 -1.336 2.468; C 2.557 -0.401 1.682; O 2.025 0.313 0.741; O 3.769 -0.358 1.935; H -0.317 -1.946 2.286; H -0.137 -0.370 2.828; H 1.913 -2.360 2.160; H 1.910 -1.241 3.535; O 0.479 -1.873 -0.548; O 0.871 0.769 -1.756; O -2.208 -0.254 -1.757; H 0.773 -1.950 -1.485; H 1.779 0.428 -1.926; H -2.691 -1.099 -1.576; H -1.746 -0.365 -2.616; O 0.026 3.324 -1.205; H -0.926 3.075 -1.157; H 0.454 2.496 -1.531; O 1.407 -2.313 -3.160; H 0.780 -1.687 -3.588; H 2.201 -1.768 -2.962; O -2.617 2.381 -1.067; H -3.229 2.785 -1.700; H -2.554 1.434 -1.338; O -1.181 -3.927 -0.437; H -0.755 -4.472 -1.135; H -0.599 -3.115 -0.427; O 3.343 -0.417 -2.459; H 3.764 0.012 -3.219; H 4.013 -0.369 -1.728; O -0.313 1.747 3.264; H -1.152 2.212 3.396; H 0.149 2.257 2.557; O 0.443 -4.880 -2.525; H 0.809 -4.003 -2.777; H 0.065 -5.237 -3.342; O -3.452 -2.612 -1.137; H -2.667 -3.182 -0.925; H -3.884 -3.041 -1.891; O -1.080 -3.828 2.335; H -1.156 -4.008 1.370; H -1.991 -3.861 2.665; O 1.183 3.078 1.318; H 1.771 2.320 1.155; H 0.728 3.213 0.450; O 5.170 -0.163 -0.446; H 5.824 -0.877 -0.409; H 4.716 -0.187 0.430; O -0.384 -0.297 -3.827; H -0.401 0.269 -4.613; H 0.105 0.218 -3.117"}], "run_times": ["a search by a learned potential (OrbMol-v2, with a cheap continuum), with single points by B3LYP-D4 in C-PCM water in PySCF, 6 runs (3 to 20 atoms): 18 to 233 s each on 8 vCPUs (AMD EPYC, Intel Xeon).", "relaxation of the likeliest forms by B3LYP-D4 in C-PCM water, in PySCF, 5 runs (3 to 13 atoms): 17 to 198 s each on 4 vCPUs (AMD EPYC, Intel Xeon).", "a search by a learned potential (OrbMol-v2, with a cheap continuum), with single points and forces by B3LYP-D4 in C-PCM water in PySCF, 3 runs (13 to 20 atoms): 109 to 508 s each on 8 vCPUs (AMD EPYC, Intel Xeon).", "vibrations by B3LYP-D4 in C-PCM water, in PySCF, 4 runs (3 to 10 atoms): 5 to 132 s each on 4 vCPUs (AMD EPYC).", "def2-TZVPD single points in PySCF, in four functionals in SMD water, and in ωB97M-V also in C-PCM and a vacuum, 15 runs (3 to 17 atoms): 11 to 451 s each on 4 vCPUs (AMD EPYC, Intel Xeon).", "a search for forms with more bound waters by a learned potential (OrbMol-v2, with a cheap continuum), with single points by B3LYP-D4 in C-PCM water in PySCF, 2 runs (13 to 20 atoms): 38 to 59 s each on 8 vCPUs (AMD EPYC).", "a search of outer waters by a learned potential (OrbMol-v2, with a cheap continuum), 9 runs (43 to 53 atoms): 504 to 1,175 s each on 32 vCPUs (AMD EPYC).", "relaxation with outer waters by B3LYP-D4 in C-PCM water, in PySCF, 9 runs (43 to 53 atoms): 337 to 815 s each on 16 vCPUs (AMD EPYC, Intel Xeon).", "def2-TZVPD single points in PySCF, in three functionals in SMD water, 8 runs (43 to 53 atoms): 534 to 1,022 s each on 16 vCPUs (AMD EPYC, Intel Xeon).", "vibrations with outer waters by B3LYP-D4 in C-PCM water, in PySCF, 7 runs (43 to 53 atoms): 1,447 to 2,010 s each on 32 vCPUs (AMD EPYC, Intel Xeon).", "relaxation of the likeliest forms by B3LYP-D4 in C-PCM water, in PySCF, 4 runs (17 to 20 atoms): 180 to 956 s each on 8 vCPUs (AMD EPYC, Intel Xeon).", "vibrations by B3LYP-D4 in C-PCM water, in PySCF, 3 runs (14 to 17 atoms): 185 to 257 s each on 16 vCPUs (AMD EPYC, Intel Xeon)."]}